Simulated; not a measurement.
{"formula": "C31H34Co3O6P3", "space_group": "P1", "property": "Bader charges", "method": {"name": "r²SCAN+rVV10, with Bader's analysis of the density", "program": "our DFT code", "known_error": "In our tests on over 100 crystals, our DFT code's and VASP's mean charges of an element differed by 0.01 e in the median, and by about 0.3 e at most, in perchlorates, where our DFT code's match a calculation with all the electrons."}, "notes": ["Sites are numbered by element in the order of the structure's list, and are given only where an element's atoms differ by 0.05 e or more.", "A Bader charge is not an oxidation state: in a salt it's usually smaller, and in an alloy it also counts how the atoms share the space.", "Our own script averages the atoms' charges, and gives any maximum of the density on a bond between two like atoms of a non-metal or metalloid to those atoms.", "The remaining notes are on the crystal's structure and ground state.", "In a crystal of molecules, the gap in r²SCAN+rVV10 was typically 35 to 45% narrower than by G₀W₀ in our tests."], "caution": "The crystal's structure or ground state is in some doubt; see the notes after the results.", "structure": {"cell": {"a": 9.81, "b": 10.08, "c": 10.166, "alpha": 113.28, "beta": 114.48, "gamma": 95.73}, "sites": [["Co", "1a", 0.0081, 0.0091, 0.002], ["Co", "1a", 0.0593, 0.8212, 0.0933], ["Co", "1a", 0.9051, 0.978, 0.1708], ["H", "1a", 0.0081, 0.377, 0.7435], ["H", "1a", 0.0306, 0.3689, 0.016], ["H", "1a", 0.0365, 0.5242, 0.1829], ["H", "1a", 0.0867, 0.1605, 0.7758], ["H", "1a", 0.1352, 0.9894, 0.7338], ["H", "1a", 0.1772, 0.5429, 0.8689], ["H", "1a", 0.1985, 0.5359, 0.1474], ["H", "1a", 0.1976, 0.6983, 0.4394], ["H", "1a", 0.2697, 0.5132, 0.5403], ["H", "1a", 0.3341, 0.9734, 0.627], ["H", "1a", 0.3352, 0.2253, 0.5956], ["H", "1a", 0.4262, 0.5201, 0.3351], ["H", "1a", 0.4611, 0.2945, 0.4545], ["H", "1a", 0.4719, 0.6047, 0.827], ["H", "1a", 0.4785, 0.7454, 0.1201], ["H", "1a", 0.4828, 0.0406, 0.1727], ["H", "1a", 0.5348, 0.0668, 0.9165], ["H", "1a", 0.4912, 0.318, 0.8971], ["H", "1a", 0.5683, 0.366, 0.219], ["H", "1a", 0.5675, 0.7792, 0.5664], ["H", "1a", 0.6252, 0.6647, 0.0935], ["H", "1a", 0.6483, 0.1685, 0.2062], ["H", "1a", 0.6566, 0.0326, 0.72], ["H", "1a", 0.6738, 0.8108, 0.2884], ["H", "1a", 0.6724, 0.1037, 0.3496], ["H", "1a", 0.7027, 0.0383, 0.5705], ["H", "1a", 0.7389, 0.45, 0.6101], ["H", "1a", 0.7577, 0.7513, 0.8472], ["H", "1a", 0.7705, 0.4709, 0.0536], ["H", "1a", 0.8086, 0.188, 0.779], ["H", "1a", 0.8592, 0.4696, 0.3462], ["H", "1a", 0.9822, 0.003, 0.5715], ["H", "1a", 1.0029, 0.7296, 0.5789], ["H", "1a", 1.0042, 0.5394, 0.7143], ["C", "1a", 0.0383, 0.0366, 0.7025], ["C", "1a", 0.0485, 0.501, 0.8058], ["C", "1a", 0.0702, 0.4927, 0.0879], ["C", "1a", 0.1299, 0.8696, 0.9665], ["C", "1a", 0.1736, 0.1618, 0.0875], ["C", "1a", 0.252, 0.8613, 0.246], ["C", "1a", 0.2874, 0.7376, 0.5655], ["C", "1a", 0.3274, 0.6347, 0.6224], ["C", "1a", 0.3634, 0.8929, 0.6718], ["C", "1a", 0.4417, 0.6868, 0.7852], ["C", "1a", 0.4769, 0.9453, 0.8349], ["C", "1a", 0.4581, 0.2941, 0.6649], ["C", "1a", 0.5158, 0.8426, 0.8937], ["C", "1a", 0.5287, 0.3328, 0.5857], ["C", "1a", 0.5521, 0.5665, 0.3874], ["C", "1a", 0.5457, 0.3461, 0.8338], ["C", "1a", 0.6033, 0.7691, 0.1559], ["C", "1a", 0.6097, 0.0711, 0.2187], ["C", "1a", 0.6328, 0.4793, 0.3233], ["C", "1a", 0.6327, 0.7128, 0.5191], ["C", "1a", 0.6864, 0.4209, 0.6742], ["C", "1a", 0.7038, 0.4337, 0.9226], ["C", "1a", 0.7521, 0.0654, 0.6994], ["C", "1a", 0.7765, 0.4703, 0.8432], ["C", "1a", 0.7955, 0.5378, 0.3946], ["C", "1a", 0.7953, 0.7744, 0.5879], ["C", "1a", 0.8644, 0.8364, 0.9586], ["C", "1a", 0.8766, 0.6846, 0.5267], ["C", "1a", 0.8942, 0.1228, 0.0861], ["C", "1a", 0.973, 0.8343, 0.2369], ["C", "1a", 0.9905, 0.1309, 0.3699], ["P", "1a", 0.6632, 0.9128, 0.108], ["P", "1a", 0.8973, 0.9698, 0.7533], ["P", "1a", 0.9858, 0.5784, 0.9577], ["O", "1a", 0.0437, 0.2377, 0.4973], ["O", "1a", 0.2072, 0.8409, 0.9033], ["O", "1a", 0.2865, 0.2545, 0.1336], ["O", "1a", 0.3798, 0.8864, 0.3441], ["O", "1a", 0.8461, 0.2264, 0.0955], ["O", "1a", 0.971, 0.7817, 0.3207]], "relaxed_in": "r²SCAN+rVV10", "starting_structure": "a measured one from the Crystallography Open Database"}, "values": {"mean_charges_e": {"Co": 0.5, "H": 0.06, "C": -0.06, "P": 1.92, "O": -1.22}, "charges_of_unlike_sites_e": {"C1": -0.67, "C2": -0.67, "C3": -0.66, "C4": 0.84, "C5": 0.93, "C6": 0.94, "C7": -0.04, "C8": -0.03, "C9": -0.04, "C10": -0.03, "C11": -0.04, "C12": -0.04, "C13": -0.63, "C14": -0.03, "C15": -0.03, "C16": -0.04, "C17": -0.67, "C18": -0.66, "C19": -0.05, "C20": -0.04, "C21": -0.04, "C22": -0.04, "C23": -0.68, "C24": -0.64, "C25": -0.04, "C26": -0.66, "C27": -0.6, "C28": -0.03, "C29": 0.83, "C30": 0.83, "C31": 0.93}, "mean_basin_volumes_Å3": {"Co": 10.2, "H": 6.8, "C": 11.3, "P": 9.8, "O": 19.5}}, "ground_state": {"method": "r²SCAN+rVV10", "program": "our DFT code", "energy_above_hull_meV_per_atom": 220, "magnetic_order": "none"}, "notes_on_the_results": {"notes": ["The basins leave out 5% of the cell, where the density is under 0.001 electrons per bohr³.", "The remaining notes are on the crystal's structure and ground state.", "The crystal's relaxation moved far from the starting structure.", "Its volume ends 7% smaller than in the measured structure from which it began. The calculation leaves out thermal and zero-point expansion."]}, "run_times": {"this_property": ["Our DFT code, r²SCAN+rVV10 single point with Bader charges (77 atoms, 4×4×4 k-mesh): 66 s on 16 vCPUs (AMD EPYC)."]}}